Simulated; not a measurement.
{"formula": "CaTeF6", "space_group": "Fm-3m", "property": "electric field gradients and quadrupole couplings", "method": {"name": "r²SCAN", "program": "dft", "known_error": "In our tests on 74 crystals, 83 quadrupole couplings of various elements lay typically 10% from the measured ones, and within 25% four times in five, though small ones can be far off."}, "notes": ["The gradients are for atoms at rest. Vzz is the tensor's principal value of largest size.", "Spin–orbit coupling is left out, which can move the gradients at and beside Te. In our tests it moved some heavy elements' by next to nothing, and Bi's in Bi₂Se₃ by over half.", "The remaining notes are on the crystal's structure and ground state.", "The gap of a halide in r²SCAN is typically 25 to 35% too narrow, by our tests.", "With spin–orbit coupling a gap in r²SCAN is usually too narrow, so it needn't be nearer the real one than the gap without."], "values": {"sites": {"Ca": {"Vzz_1e21_V_per_m2": 0.0}, "Te": {"Vzz_1e21_V_per_m2": 0.0}, "F": {"Vzz_1e21_V_per_m2": 10.1, "asymmetry": 0.0, "Vzz_axis": "along ⟨100⟩ (along its bonds to Ca and Te)"}}}, "structure": {"cell": {"a": 8.66}, "sites": [["Ca", "4a", 0, 0, 0], ["Te", "4b", 0.5, 0.5, 0.5], ["F", "24e", 0.2602, 0, 0]], "relaxed_in": "r²SCAN", "starting_structure": "a calculated one, made by putting other elements into a structure from the Materials Project or the Crystallography Open Database and relaxing it with the learned potential PET-OMat"}, "ground_state": {"method": "r²SCAN", "program": "dft", "energy_above_hull_meV_per_atom": 105, "magnetic_order": "none"}, "notes_on_the_results": {"notes": ["Among the atoms of F, Vzz lies along 3 different directions.", "By Löwdin's projections, F's p orbital along the axis of Vzz holds 1.76 electrons, and the two across it 1.94 each on average. These counts move charge from anions to cations, so they compare only between sites with like neighbours, and to about 0.03 electron. In our tests an imbalance of under 0.2 electron followed the gradient poorly."]}, "run_times": {"this_property": ["r²SCAN single point with electric field gradients (8 atoms, 6×6×6 k-mesh): 4 s on 4 vCPUs (AMD EPYC).", "r²SCAN single point (8 atoms, 6×6×6 k-mesh): 5 s on 4 vCPUs (AMD EPYC).", "Together these used 36 vCPU-seconds."]}}